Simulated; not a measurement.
{"formula": "Ni(NO3)2", "space_group": "Pa-3", "property": "refractive index and optical absorption", "method": {"name": "r²SCAN+U by independent particles, moved to HSE06's gap, without excitons, local fields, phonons or spin–orbit coupling", "program": "dft", "known_error": "We have no test on magnets, and in our tests on 54 other crystals with direct gaps over 1.2 eV, it missed the refractive index measured below the gap by 3% on average."}, "notes": ["In a magnet one shift for all transitions is crude, and those within an ion's own shell, which colour many such crystals, are missing.", "The nitrate ion also absorbs light near 4.1 eV, by an excitation within the ion, which a band gap leaves out (in water at 303 nm: Holliman et al., 2017, Sci. Rep. 7, 11105).", "The onsets share the error of HSE06's gap. In our tests on 44 magnetic insulators of 3d metals, HSE06 missed the measured gap, mostly an edge of absorption, by 0.7 eV on average, and was usually too wide.", "The remaining notes are on the crystal's structure and ground state.", "In our tests on oxides of divalent Mn or Ni, the gap in r²SCAN with a U was mostly too narrow, by up to 1.8 eV.", "r²SCAN+U can choose the wrong magnetic order, or give one to a crystal that really has none."], "caution": "The crystal's structure or ground state is in some doubt; see the notes after the results.", "values": {"refractive_index_at_long_wavelengths": 1.73, "electronic_permittivity": 2.98, "refractive_index_at_589_nm": 1.76, "abbe_number": 34, "onset_of_direct_absorption_at_1_per_μm_eV": 5.56, "onset_above_band_gap_eV": 0.29, "onset_of_direct_absorption_at_10_per_μm_eV": 6.02, "direct_absorption_at_589_nm_per_μm": 0, "efficiency_of_an_ideal_solar_cell_0.5_μm_thick_by_direct_absorption_percent": 0.0}, "structure": {"cell": {"a": 7.409}, "sites": [["Ni", "4a", 0, 0, 0], ["N", "8c", 0.322, 0.322, 0.322], ["O", "24d", 0.0572, 0.7046, 0.3179]], "relaxed_in": "r²SCAN+U (U = 2.4 eV on Ni)", "starting_structure": "a calculated one from the Open Quantum Materials Database"}, "ground_state": {"method": "r²SCAN+U", "program": "dft", "energy_above_hull_meV_per_atom": 0, "magnetic_order": "ferromagnetic", "kind_of_order_is_decided_in_this_method": false}, "notes_on_the_results": {"notes": ["Every transition is moved up by 1.45 eV, which makes the least direct gap 5.31 eV, as in HSE06. The band gap in HSE06 is 5.27 eV, and without phonons nothing is absorbed between the two.", "The transition across r²SCAN+U's least direct gap, at Γ, is forbidden or nearly so: its Kane energy 2|p|²/m is under 0.01 eV. The first transition at that point whose mean Kane energy is 1 eV or more lies 0.68 eV higher.", "Up to 12 eV, the mean ε₂, smoothed by 0.1 eV, has peaks of 8.7 at 7.1 eV and 1.1 at 8.6 eV.", "The remaining notes are on the crystal's structure and ground state.", "The magnetic order is undecided, since the lowest states are too close to rank with confidence.", "The gap depends on the order: in r²SCAN+U and on the same k-points, another state, with opposed spins and no net moment, has a gap that is 0.08 eV wider."]}, "run_times": {"this_property": ["HSE06 single point with band energies (36 atoms, 3×3×3 k-mesh, bands at 4 k-points, spin-polarised): 64 s on 16 vCPUs (AMD EPYC).", "r²SCAN+U single point with independent-particle optics (36 atoms, 128 k-points, 246 bands, k·p interpolation between the k-points, spin-polarised): 49 s on 16 vCPUs (AMD EPYC).", "r²SCAN+U single point with independent-particle optics (36 atoms, 128 k-points, 1 k-point for the optics, 77 empty bands, spin-polarised): 46 s on 16 vCPUs (AMD EPYC).", "Together these used 42 vCPU-minutes."]}}